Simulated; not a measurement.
{"formula": "Mo3Al2C", "space_group": "P4_132", "property": "thermal expansion", "method": {"name": "harmonic phonons by finite displacements in r²SCAN", "program": "Our DFT code for the forces and phonopy 4.13 for the interpolation, with our own scripts for the force constants and sums", "known_error": "In our tests of r²SCAN, 11 of 136 crystals with a measured structure had an imaginary mode, and in 7 crystals whose lowest mode was at 20i to 73i cm⁻¹, VASP's lay within 9 cm⁻¹ of it."}, "notes": ["The electrons are smeared by 0.15 eV, which weakens any anomaly that comes from the Fermi surface.", "In a metal an imaginary mode can depend on the functional: in our test on a compound without moments, one of about 70i cm⁻¹ in r²SCAN was a real 75 in PBEsol.", "The k-points can move a metal's low modes far: in our tests a denser mesh raised one by half in one metal, and made a large imaginary one real in another."], "caution": "Some of these results are doubtful; see the notes after them.", "values": {"mean_linear_expansion_at_300_K_1e-6_per_K": null}, "structure": {"cell": {"a": 6.853}, "sites": [["Mo", "12d", 0.125, 0.2015, 0.4515], ["Al", "8c", 0.0668, 0.0668, 0.0668], ["C", "4a", 0.375, 0.375, 0.375]], "relaxed_in": "r²SCAN", "starting_structure": "a calculated one from the Materials Project"}, "ground_state": {"method": "r²SCAN", "program": "our DFT code", "energy_above_hull_meV_per_atom": 61, "magnetic_order": "none"}, "notes_on_the_results": {"notes": ["No expansion was calculated, since the quasi-harmonic approximation needs every phonon to be real.", "The imaginary modes weren't calculated again with more k-points, although too few can make one where the bands are steep.", "There are imaginary modes at 3 of the 4 wavevectors that were calculated. The lowest calculated mode is 62i cm⁻¹ at M. It has 93% of its kinetic energy on Mo. Mo moves furthest. So the crystal, as calculated, would distort at 0 K, unless zero-point motion prevents it. Heat can make such a structure stable, which harmonic phonons can't show."]}, "run_times": {"this_property": ["Our DFT code, r²SCAN single point (24 atoms, 128 k-points): 29 s on 4 vCPUs (AMD EPYC).", "Our DFT code, r²SCAN single point, 30 runs: from 41 s (24 atoms, 128 k-points) to 2.7 min (48 atoms, 64 k-points) on 16 vCPUs (AMD EPYC), summing to 51 min.", "phonopy, phonon spectrum and thermal properties from given force constants (24 atoms): 2 s on 4 vCPUs (Intel Xeon).", "phonopy, phonon density of states from given force constants (24 atoms): 2 s on 4 vCPUs (AMD EPYC).", "Together these used 14 vCPU-hours."]}}